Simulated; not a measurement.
{"title": "Diffusion of Zr through IrSi, by Ir vacancies", "series": ["Guests in IrSi, on the Ir site", "Zr in silicides, on a metal's site"], "method": "Plane-wave PAW DFT in our DFT code, in a neutral periodic cell of the ideal crystal, of fixed size, at 0 K, with no zero-point energy or spin–orbit coupling. The learned potential PET-OMat-S 1.0 proposed starting structures, and gives none of the values. r²SCAN relaxed them with quicker settings: a 2×2×2 k-mesh, a smearing of 0.2 eV, coarser grids, larger cores for a host's late metals, and plane waves that fade out around 390 eV. r²SCAN's energies are single points at those structures, on a 6×6×5 mesh (interpolated from a coarser one) with that cutoff at 570 eV and a search for lower electronic and magnetic states, and are extrapolated from a smearing of 0.1 eV to none. PBEsol, RPBE and optB86b-vdW gave single points on the coarse mesh, with spin only where r²SCAN has moments and with those structures stretched to each one's own lattice, and take r²SCAN's correction for the mesh.", "search": "The potential found 22 forms and tried 137 paths between them. r²SCAN then made 28 relaxations, screened the saddles that could matter by single points, and made 24 climbing-image elastic bands, from bent starts. No saddle's vibrations were calculated. The search allows one vacancy, within 5.1 Å of the guest, and at most one host atom on a wrong site, so it leaves out clusters of vacancies. This is diffusion through the perfect lattice, while in a real film grain boundaries are often much faster.", "definitions": "The migration barrier is the highest saddle of the lowest path found on which the guest can travel without end, over the defect's lowest form. The pair has to travel as a whole, so the vacancy must also get round the guest, or leave it and come back. A binding energy is positive where the two attract. The activation energies are the highest saddle over the lone guest on its site, with and without the cost of making the vacancy, and hold at low temperature while few guests are paired. But where a vacancy costs less than the binding energy, most guests on these sites are paired in equilibrium, so the one with equilibrium vacancies counts from the pair, and equals the migration barrier. Clusters aren't allowed for. A guest that prefers another sort of site has to pay that difference too. A removed host atom goes to a reservoir at either of two limits. Each is where the host meets that pure element (face-centred cubic Ir; diamond-cubic Si) or, if that comes first, where the other element's vacancies cost nothing. Each method has its own limits, which are named as in r²SCAN. These are outer bounds, which ignore antisites, the host's other compounds and any that the guest would form. A relaxation volume is by how much the defect would swell the crystal at a fixed shape (which the bulk modulus also assumes), and directions are on the conventional cell's three axes.", "known_errors": "Against measurements, the main method's activation energies with equilibrium vacancies, taken at a pure element's chemical potential or midway between the two and not at these records' narrower limits, were 51% off on average (2.25 eV, and at worst 101% too high, for Mo in MoSi₂) for 10 cases in TiC, ZrC, NbC, NiAl, MoSi₂, TiSi₂, CoSi₂ and TiN, and 9 were too high. That misses our mark for the values. The other functionals erred alike. The cell's size and the search's limits explain a part. The rest, which wasn't tested, is probably that real samples are off stoichiometry, and diffuse by clusters of defects or along boundaries. So diffusion in a real film may be many decades faster. The barrier wasn't checked apart from the other terms. In tests, a final mesh 1.6 times as dense moved 9 barriers by 0.01 eV on average (0.4% of their size, and 0.03 eV at most), and 21 vacancies' formation energies by 0.03 eV on average (1.4% of their size, and 0.13 eV at most). Cells of twice the size moved 14 barriers by 0.09 eV on average (3.0% of their size, and 0.39 eV at most), and 12 vacancies' formation energies by 0.07 eV on average (2.3% of their size, and 0.29 eV at most). VASP in our DFT code's place moved 7 barriers by 0.01 eV on average (0.3% of their size, and 0.02 eV at most), and 4 vacancies' formation energies by 0.01 eV on average (0.3% of their size, and 0.02 eV at most). The search can miss a lower path or form. Of 53 routes that a test searched again, twice as hard and with other potentials, 4 ended with a saddle or a resting form over 0.1 eV lower, and 2 with one that much higher, by up to 23% of the barrier. Binding energies are less sure in proportion. The denser mesh moved 7 of them by 0.03 eV on average (9% of their size, and 0.06 eV at most), and the larger cells moved 10 by 0.04 eV (10%, and 0.14 eV at most).", "doubts": ["Some of these results are doubtful; see the notes after them."], "host": {"name": "IrSi", "structure": "MnP type", "space_group": "Pnma (62)", "r²SCAN lattice constants, Å": [5.54, 3.259, 6.265], "r²SCAN bulk modulus, GPa": 242, "supercell": "96 sites, at least 11.61 Å from their images", "formation energy, eV per atom": {"r²SCAN": -0.73, "PBEsol": -0.73, "RPBE": -0.66, "optB86b-vdW": -0.65}, "r²SCAN mean Bader charges, e": {"Ir": -1.32, "Si": 1.32}, "r²SCAN chemical potentials, in eV from the pure elements'": {"Ir-rich": {"Ir": 0.0, "Si": -1.46}, "Si-rich": {"Ir": -1.46, "Si": 0.0}}}, "values": {"migration barrier, eV": {"r²SCAN": 2.31, "PBEsol": 2.63, "RPBE": 2.29, "optB86b-vdW": 2.46}, "vacancy's formation energy, eV": {"against pure Ir": {"r²SCAN": 1.83, "PBEsol": 1.8, "RPBE": 1.65, "optB86b-vdW": 1.65}, "Ir-rich": {"r²SCAN": 1.83, "PBEsol": 1.8, "RPBE": 1.65, "optB86b-vdW": 1.65}, "Si-rich": {"r²SCAN": 0.37, "PBEsol": 0.34, "RPBE": 0.32, "optB86b-vdW": 0.36}}, "activation energy with equilibrium vacancies, eV": {"Ir-rich": {"r²SCAN": 3.77, "PBEsol": 4.05, "RPBE": 3.6, "optB86b-vdW": 3.75}, "Si-rich": {"r²SCAN": 2.31, "PBEsol": 2.63, "RPBE": 2.29, "optB86b-vdW": 2.46}}, "binding energy of the lowest pair, eV": {"r²SCAN": 0.38, "PBEsol": 0.38, "RPBE": 0.34, "optB86b-vdW": 0.37}, "activation energy at a fixed concentration of vacancies, eV": {"r²SCAN": 1.94, "PBEsol": 2.25, "RPBE": 1.95, "optB86b-vdW": 2.09}, "r²SCAN binding energy of a pair 4.5 Å apart, partly with the quicker settings, eV": 0.25, "the path's highest hop that moves the guest": {"in which": "the guest moves 4.26 Å", "its top over the lowest pair, eV": {"r²SCAN": 2.31, "PBEsol": 2.63, "RPBE": 2.29, "optB86b-vdW": 2.46}}, "directions": "That barrier is for travel along [0 1 0] or any equivalent. A vacancy that goes further than 5.1 Å from the guest wasn't tried, and might open more directions at that barrier.", "migration barrier in all three dimensions (an upper bound), eV": {"r²SCAN": 3.24, "PBEsol": 3.3, "RPBE": 2.95, "optB86b-vdW": 3.05}, "agreement": "r²SCAN, PBEsol, RPBE and optB86b-vdW put the migration barrier from 2.29 to 2.63 eV, a spread of 15% of r²SCAN's value."}, "rates": {"about": "Each is log₁₀ of a rate in s⁻¹, as ν exp(−E/kT) with that functional's energy. ν is 2.6 THz, the frequency in a sine-shaped well of the limiting hop's r²SCAN height, length and mass. That leaves out the entropy and the number of equivalent hops, which can add two or more decades, and an error of 0.1 eV is 0.75 decades at 400 °C.", "one pair's passages over the highest saddle": {"100 °C": {"r²SCAN": -18.8, "PBEsol": -23.1, "RPBE": -18.5, "optB86b-vdW": -20.8}, "400 °C": {"r²SCAN": -4.9, "PBEsol": -7.3, "RPBE": -4.7, "optB86b-vdW": -6.0}, "800 °C": {"r²SCAN": 1.6, "PBEsol": 0.1, "RPBE": 1.7, "optB86b-vdW": 0.9}}}, "the lowest form, in r²SCAN": {"form": "The guest is on a site of Ir, 0.12 Å from its centre. Empty site: Ir (4.1 Å from the guest).", "guest's nearest atoms' distances, Å": {"Si": [2.6, 2.68, 2.68, 2.7, 2.7, 2.73], "Ir": [2.74, 2.8, 2.81, 2.87, 3.15, 3.18]}, "guest's Bader charge, e": 1.69, "guest's Bader volume, Å³": 11.9, "guest's moment, μB": 0.0, "relaxation volume, Å³": 3.9, "atoms around the guest (x y z from it, Å)": "Si -1.04 1.61 1.75; Si -1.20 -1.76 1.63; Si -2.00 0.00 -1.78; Si 1.92 1.74 -0.77; Si 1.87 -1.76 -0.84; Si 1.01 0.17 2.53; Ir 2.66 -0.04 0.64; Ir -2.72 0.07 0.65; Ir -0.02 1.49 -2.38; Ir -0.02 -1.53 -2.43; Ir 0.03 3.14 0.19; Ir 0.00 -3.18 0.11"}, "the highest saddle, in r²SCAN": {"on a hop in which": "the guest moves 4.26 Å", "guest's nearest atoms' distances, Å": {"Si": [2.38, 2.38, 2.76, 2.76], "Ir": [3.0, 3.0, 3.06, 3.07]}, "guest's Bader charge, e": 1.48, "guest's Bader volume, Å³": 14.0, "guest's moment, μB": 0.0, "relaxation volume, Å³": 11.8, "atoms around the guest (x y z from it, Å)": "Si 1.89 -1.02 1.02; Si -1.89 1.02 -1.02; Si -0.96 -2.55 -0.43; Si 0.96 2.55 0.43; Ir 0.10 -2.39 1.80; Ir -0.10 2.40 -1.80; Ir 2.68 -0.76 -1.27; Ir -2.69 0.76 1.27; Ir 2.68 1.05 1.28; Ir -2.68 -1.05 -1.28; Si -1.68 -0.80 2.69; Si 1.68 0.80 -2.69"}, "path": {"about": "Energies here are r²SCAN's with the quicker settings, over form A, which is the lowest with the final ones. These hops can be repeated without end, and each round advances the guest by 1.63 Å along [0 1 0] on average.", "forms": {"A": {"energy, eV": 0.0, "form": "The guest is on a site of Ir, 0.12 Å from its centre. Empty site: Ir (4.1 Å from the guest)."}, "B": {"energy, eV": 1.33, "form": "The guest is on a site of Ir, 0.06 Å from its centre. Empty or shared sites: Ir (4.0 Å from the guest), Ir (4.0 Å from the guest). An atom of Ir (2.8 Å from the guest) lies off the sites, 2.27 Å from an atom of Si."}}, "hops": [{"from": "A", "to": "B", "in which": "an atom of Ir moves 2.02 Å", "top, eV": 2.19}, {"from": "B", "to": "A", "in which": "an atom of Ir moves 2.02 Å", "top, eV": 2.19}, {"from": "A", "to": "A", "in which": "the guest moves 4.26 Å", "top, eV": 2.37}]}, "notes_on_the_results": {"doubts": ["In r²SCAN the guest and a vacancy on the Ir sites still attract by 0.25 eV when 4.5 Å apart. If that comes from the cell's size, that site's solution, binding and activation energies are off by up to as much."]}, "run_times": ["r²SCAN relaxation of the perfect supercell, in our DFT code (96 atoms): 40 s on 16 vCPUs (AMD EPYC).", "r²SCAN single points at the full cutoff, on the fine mesh with a search for lower electronic states, and on the coarse mesh, in our DFT code, 9 runs (95 to 96 atoms): 28 to 42 s each on one H100.", "single points in PBEsol, RPBE, optB86b-vdW, in our DFT code, 4 runs (95 to 96 atoms): 10 to 30 s each on one H100.", "relaxations of a reference crystal or molecule in each functional, in our DFT code, 8 runs (1 to 8 atoms): 8 to 105 s each on 8 vCPUs (AMD EPYC, Intel Xeon).", "a search for forms and paths with the learned potential PET-OMat-S 1.0, which only proposes structures (95 atoms): 1,279 s on 8 vCPUs (Intel Xeon).", "a stretch of the search for the lowest path, which is many r²SCAN relaxations and elastic bands, in our DFT code (95 atoms): 466 s on one H100.", "a search for single sites' forms with the learned potential PET-OMat-S 1.0, which only proposes structures, 2 runs (95 to 96 atoms): 62 to 237 s each on 4 vCPUs (AMD EPYC, Intel Xeon).", "r²SCAN relaxations of one site, in our DFT code, 2 runs (95 to 96 atoms): 50 to 61 s each on 8 vCPUs (AMD EPYC, AMD EPYC 9755)."]}